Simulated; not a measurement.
{"property": "adsorption energy", "adsorbate": "Sn(OtBu)4", "adsorbate_name": "tetrakis(tert-butoxo)tin", "adsorbate_formula": "C16H36O4Sn", "surface": "α-cristobalite SiO₂(101) with 4.9 single silanols per nm²", "series": ["Adsorption of compounds of Sn on α-cristobalite SiO₂(101) with 4.9 single silanols per nm², changing the ligands", "Adsorption of Sn(OtBu)4 on the metals, nitrides and oxides that meet in selective deposition, changing the surface"], "definition": "The energy of the slab with one adsorbate, less those of the relaxed clean slab and the free adsorbate, so that a negative one means binding. It has no zero-point, thermal or spin–orbit term.", "method": "Plane-wave PAW DFT, with a dipole correction and Gaussian smearing of 0.01 eV, extrapolated to none. r²SCAN+rVV10 relaxed the slabs at a cutoff of 570 eV with the Γ point. rev-vdW-DF2, RPBE-D3, HSE06-D3 and ωB97M-V are self-consistent single points on those structures, at 510 eV (570 for ωB97M-V). D3 is the dftd3 library's, with zero damping for RPBE and Becke–Johnson damping for HSE06. The free adsorbate is in a box, at Γ, relaxed from a conformer that the learned potential OrbMol chose. The DFT code's cutoffs are the middle of a smooth edge, and its single points have its search for lower electronic states. The slab's runs have no spin, and that with the adsorbate was tested for a magnetic state.", "slab": "The slab was cut from the bulk crystal, with two sheets of tetrahedra. Its lowest layers are held at the bulk's places, and their cut bonds are capped with H. Its top was annealed with the learned potential PET-MAD-S 1.6, and r²SCAN+rVV10 then chose among several forms. Its cell has 64 O, 32 Si and 16 H, and one adsorbate on one side, which is 0.61 per nm².", "search": "The learned potential PET-MAD with D3 and another learned potential proposed poses from 240 starts and 48 further moves. DFT took a few steps in 10 trials, and went on to relax 5. The search was for the whole molecule, and didn't look for its reactions, whose products may lie much lower. Starts were put in contact, so a barrier may lie between the gas and a structure here.", "known_errors": "Against 14 measured energies of small molecules on hydroxylated silica, r²SCAN+rVV10 failed our check. It missed them by 0.51 eV on average (95% of their mean), mostly binding too strongly, and changes between like cases by 0.30 eV (326%). The other methods' errors in the energies were 83% in rev-vdW-DF2, 78% in RPBE-D3, 101% in HSE06-D3 and 93% in ωB97M-V. All but one of those cases set a powder against the best site of a small patch of glass, which has deep hollows and strained Si. They leave out additions across a Si–O bond, by a rule made after the first results. On quartz, the one crystal, r²SCAN+rVV10's error was 5%. None of those adsorbates had Sn. In 76 adsorptions of molecules on silicon and, less often, its oxide and nitride, mostly weak ones, the mean differences from our values corrected to CCSD(T) were 8% (0.05 eV) for r²SCAN+rVV10, 10% for rev-vdW-DF2, 12% for ωB97M-V, 15% for RPBE-D3 and 17% for HSE06-D3. In 70 random cases, two searches that were at least as thorough as this one differed by over 0.05 eV in five (by up to 1.2 eV, or about 50%), and in a sixth only one of them found a minimum with the molecule whole. So a lower structure is missed in a few per cent or more. In 25 cases, 1.3 to 2 times the area moved the energy by 0.02 eV on average (1%), and 0.19 at most. In 27 cases on nine crystalline faces, a slab half as thick again moved it by 0.01 eV on average (1%) and 0.08 at most, but on rutile TiO₂(110) the thickness moved it by up to 0.3 eV (12%).", "adsorption_energy_eV": {"r²SCAN+rVV10": -1.23, "rev-vdW-DF2": -1.08, "RPBE-D3": -1.12, "HSE06-D3": -1.27, "ωB97M-V": -1.27}, "agreement": "The 5 functionals agree on the sign. They span 0.19 eV, or 15% of r²SCAN+rVV10's value.", "log10_of_the_desorption_rate_per_s": {"about": "Only an estimate, which takes the binding energy for the barrier. Its prefactor of 1e16 per second is assumed, and could be off by two or three powers of ten. Each 0.1 eV of error in the energy is about another, and r²SCAN+rVV10 mostly binds too strongly, so the true rate is probably higher, and may lie outside the range. A reaction may come first.", "150 °C": {"r²SCAN+rVV10": 1, "range_over_the_functionals": [1, 3]}, "300 °C": {"r²SCAN+rVV10": 5, "range_over_the_functionals": [5, 7]}}, "in_r²SCAN+rVV10": {"geometry": {"about": "A bond here is a distance within 0.4 Å of the sum of two covalent radii, or 0.3 Å with H.", "binding": "No atom of it is within bonding distance of the surface. It accepts 2 hydrogen bonds.", "hydrogen_bonds_ang": [{"surface O–H···O": 1.72}, {"surface O–H···O": 1.83}], "height_of_its_lowest_C_over_the_outermost_O_ang": 1.19, "its_most_changed_bonds_free_and_adsorbed_ang": {"C–O": [[1.442, 1.47], [1.442, 1.462], [1.442, 1.449], [1.442, 1.445]], "Sn–O": [[1.96, 1.984], [1.96, 1.977], [1.96, 1.952], [1.96, 1.958]]}, "largest_move_in_the_slab_but_for_H_ang": {"O": 0.25}, "shortest_distance_to_its_periodic_images_ang": 4.2}, "parts_of_the_energy_eV": {"straining_the_slab": 0.33, "straining_the_adsorbate": 0.24, "between_its_periodic_images_without_the_slab": -0.02, "joining_the_two_in_those_shapes": -1.78}, "rVV10's_term_within_the_whole_eV": -0.67, "bader_charges_e": {"net_on_the_adsorbate's_atoms": 0.08, "at_its_closest_bonds_before_and_after": {"surface H (which had bonds to 1 O)": [0.62, 0.66], "adsorbate O (which had bonds to 1 C and 1 Sn)": [-1.17, -1.18]}}, "dipole_of_the_free_adsorbate_debye": 0.01, "shift_of_the_vacuum_level_on_adsorption_eV": -0.89, "other_relaxed_structures": [{"binding": "No atom of it is within bonding distance of the surface. It accepts 2 hydrogen bonds.", "energy_from_the_same_zero_eV": -1.19}], "structure": {"about": "In Å, from the slab's nearest atom, with z along the outward normal.", "cell_ang": [[12.857, 0.0, 0.0], [-2.052, 12.692, 0.0], [0.0, 0.0, 32.0]], "adsorbate": ["Sn 0.19 1.36 2.81", "C 2.22 -1.65 2.58", "C 0.79 -1.54 2.07", "C 0.56 -2.42 0.85", "C -0.22 -1.86 3.16", "O 0.59 -0.16 1.61", "H 2.44 -2.68 2.89", "H 2.38 -0.99 3.43", "H 2.92 -1.38 1.78", "H -0.47 -2.31 0.49", "H 1.26 -2.16 0.06", "H 0.72 -3.46 1.11", "H -0.12 -2.90 3.47", "H -1.24 -1.71 2.80", "H -0.06 -1.24 4.04", "C -2.92 3.26 2.40", "C -2.82 1.74 2.49", "C -2.68 1.11 1.11", "C -4.03 1.16 3.22", "O -1.69 1.39 3.32", "H -3.80 3.55 1.83", "H -2.03 3.67 1.90", "H -2.98 3.69 3.40", "H -3.57 1.27 0.51", "H -2.52 0.03 1.20", "H -1.83 1.54 0.56", "H -4.95 1.40 2.68", "H -3.94 0.08 3.30", "H -4.10 1.58 4.22", "C 2.41 4.37 0.74", "C 2.06 3.57 1.99", "C 1.77 4.51 3.15", "C 3.18 2.60 2.34", "O 0.84 2.84 1.66", "H 1.65 5.11 0.53", "H 2.51 3.71 -0.12", "H 3.36 4.89 0.88", "H 2.62 5.17 3.34", "H 0.90 5.13 2.93", "H 1.58 3.94 4.06", "H 2.94 2.02 3.23", "H 4.10 3.16 2.56", "H 3.39 1.93 1.50", "C -0.18 2.72 5.96", "C 0.59 1.41 5.85", "C -0.31 0.24 6.22", "C 1.82 1.45 6.75", "O 1.13 1.22 4.52", "H -1.02 2.73 5.26", "H 0.46 3.58 5.76", "H -0.59 2.84 6.97", "H 0.24 -0.70 6.17", "H -0.68 0.36 7.25", "H -1.18 0.20 5.56", "H 2.47 2.27 6.47", "H 2.38 0.52 6.66", "H 1.53 1.58 7.80"], "nearest_atoms_of_the_slab": ["H 0.00 0.00 0.00", "H -0.07 3.48 0.20", "O 3.19 0.67 -0.41", "H 2.29 0.48 -0.12", "O 3.47 -2.93 -0.75", "H -2.99 3.55 -0.51", "O -0.14 0.41 -0.88", "O 0.88 5.53 -1.82", "O -0.72 3.89 -0.40", "O 0.38 -1.71 -2.41", "O 2.05 2.18 -2.26", "O -3.90 3.57 -0.84", "O -3.32 1.47 -2.38", "O -0.79 -4.06 -1.82", "H 4.36 -2.67 -0.48", "O 4.65 2.34 -1.80", "Si 3.37 1.34 -1.87", "O 5.19 6.71 -0.80", "O 1.74 -3.89 -2.51", "O 3.42 5.64 -2.48", "Si -0.38 4.51 -1.86", "Si 0.27 -3.28 -2.77", "Si -4.14 2.86 -2.29", "O -4.49 -0.86 -1.80", "H -4.09 5.99 -0.39", "Si 3.28 -3.50 -2.26", "Si -0.43 -0.32 -2.28", "Si 1.95 6.27 -2.78"]}}, "orbital_levels_from_the_vacuum_eV": {"about": "A thin slab's edges differ from a thick crystal's, and may be those of either face. An empty level within 1.2 eV of the vacuum is left out.", "r²SCAN+rVV10": {"clean_slab_over_the_whole_zone": {"highest_filled": -8.31, "lowest_empty": -1.59}, "free_adsorbate": {"highest_filled": -6.38, "lowest_empty": -1.64}, "with_the_adsorbate_on_the_mesh": {"highest_filled": -6.5, "lowest_empty": -2.08, "shares_of_those_on_the_adsorbate": [0.99, 0.97]}}, "HSE06": {"clean_slab_over_the_whole_zone": {"highest_filled": -9.17, "lowest_empty": -1.4}, "free_adsorbate": {"highest_filled": -7.2, "lowest_empty": -1.3}, "with_the_adsorbate_on_the_mesh": {"highest_filled": -7.31, "lowest_empty": -1.7, "shares_of_those_on_the_adsorbate": [0.99, 0.96]}}}, "runs_below": "They are those on the slab with its adsorbate, and any that ran out of memory. The references' had like inputs, and are left out with their warnings. The first steps were stopped after six on purpose, which the DFT code can call a failure.", "run_times": ["relaxations with a learned potential, and not DFT (169 atoms): 56 s on one shared H100.", "search for poses with the learned potential PET-MAD-S 1.6.0 and D3 (169 atoms): 4,048 s on 16 vCPUs (AMD EPYC).", "r²SCAN+rVV10 first steps from several poses in the DFT code, 3 runs (169 atoms): 284 to 739 s each on 8 vCPUs (AMD EPYC).", "r²SCAN+rVV10 relaxation, 5 runs (169 atoms): 116 to 830 s each on 8 vCPUs (AMD EPYC, Intel Xeon).", "run in the DFT code that needed more memory, 2 runs: 152 to 164 s each on 8 vCPUs (AMD EPYC).", "r²SCAN+rVV10 single point, 2 runs (169 atoms): 56 to 194 s each on 16 vCPUs (AMD EPYC).", "rev-vdW-DF2 and RPBE single points (169 atoms): 80 s on 8 vCPUs (AMD EPYC).", "HSE06 single point (169 atoms): 15 s on one H200.", "ωB97M-V single point (169 atoms): 28 s on one H200."]}